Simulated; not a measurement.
{"formula": "Yb2Te4SO14", "space_group": "P-1", "property": "orbital make-up of the electronic states", "method": {"name": "r²SCAN, with Löwdin's projections of the states", "program": "our DFT code", "known_error": "In our tests on 61 crystals, our DFT code and VASP agreed within 0.05 eV on a centre and 1 point on a share nine times in ten, but another choice of orbitals often changes a share by 10 to 60% of itself, and typically moves a centre by 0.1 eV, or by 0.3 for an early metal's d and 0.7 for a metal's p."}, "notes": ["Our DFT code projects the states on free atoms' orbitals, made orthogonal by Löwdin's method, and our own script averages over energy, so counts and shares are approximate.", "The values leave out spin–orbit coupling.", "The remaining notes are on the crystal's structure and ground state.", "r²SCAN binds trivalent Yb too weakly, by about 0.6 eV for each Yb atom beyond its usual error, and divalent YbCl₂ by 0.4, in our tests against measurement. It also puts Yb's filled 4f levels too high, which narrows the gap of a compound of divalent Yb or closes it.", "Beside the open 4f shell of trivalent Ce, Eu or Yb, the gap in r²SCAN usually opens at the 4f levels, and was 4 to 8 times too narrow in our tests on five oxides.", "r²SCAN can choose the wrong magnetic order, or give one to a crystal that really has none."], "caution": "The crystal's structure or ground state is in some doubt; see the notes after the results.", "values": {"filled_shells": null, "shares_of_the_band_edges_percent": null}, "structure": {"cell": {"a": 6.779, "b": 9.335, "c": 9.853, "alpha": 90.35, "beta": 72.73, "gamma": 89.09}, "sites": [["Yb", "2i", 0.1313, 0.1957, 0.4218], ["Yb", "2i", 0.2486, 0.9797, 0.7191], ["Te", "2i", 0.1247, 0.2516, 0.0428], ["Te", "2i", 0.2686, 0.8997, 0.2135], ["Te", "2i", 0.4263, 0.6374, 0.8561], ["Te", "2i", 0.4433, 0.6965, 0.4582], ["S", "2i", 0.0168, 0.4533, 0.7142], ["O", "2i", 0.0182, 0.3785, 0.5815], ["O", "2i", 0.024, 0.9244, 0.3675], ["O", "2i", 0.0869, 0.4038, 0.2815], ["O", "2i", 0.0854, 0.123, 0.1967], ["O", "2i", 0.0942, 0.6274, 0.1592], ["O", "2i", 0.1757, 0.1102, 0.9053], ["O", "2i", 0.2224, 0.8136, 0.5625], ["O", "2i", 0.2245, 0.783, 0.8784], ["O", "2i", 0.2336, 0.4763, 0.7137], ["O", "2i", 0.3517, 0.1658, 0.5649], ["O", "2i", 0.3981, 0.7355, 0.2767], ["O", "2i", 0.4103, 0.0294, 0.2949], ["O", "2i", 0.4251, 0.2523, 0.0437], ["O", "2i", 0.4351, 0.3174, 0.332]], "relaxed_in": "r²SCAN", "starting_structure": "a measured one from the Crystallography Open Database"}, "ground_state": {"method": "r²SCAN", "program": "our DFT code", "energy_above_hull_meV_per_atom": 0, "magnetic_order": "antiferromagnetic", "kind_of_order_is_decided_in_this_method": false}, "notes_on_the_results": {"notes": ["A run for this analysis departs from the ground state's: a moment differs by 1.88 μB. So one of the two isn't converged, or they are in different states. For that reason its figures, which follow, don't count as the crystal's values. Filled states per atom, of the shells that this analysis covers, with their centre, and in brackets their mean energies around the 10% and the 90% mark: Yb 5d, 1.2 electrons at −3.37 eV (−7.07 to −1.16); Yb 4f, 13.0 electrons at −1.54 eV (−2.57 to −0.51); Te 5s, 1.4 electrons at −7.98 eV (−10.56 to −0.92); Te 5p, 1.9 electrons at −4.13 eV (−6.65 to −1.04); S 3p, 1.2 electrons at −6.32 eV (−6.83 to −3.59); O 2p, 4.9 electrons at −2.68 eV (−6.38 to −0.63). Energies are from the valence-band top, and states are counted down to −12 eV, or −17 for Te 5s. A shell may have gaps between its marks, and a little weight in a distant band can pull either one far out. The d shell of Yb is wide enough to take in part of its neighbours' states, so its count can be too high.", "A run for this analysis departs from the ground state's: a moment differs by 1.88 μB. So one of the two isn't converged, or they are in different states. For that reason its figures, which follow, don't count as the crystal's values. States within 0.3 eV of the valence-band top: 61% O 2p, 22% Yb 4f, 7% Te 5p, 7% Te 5s and 1% Yb 5d. The highest filled state itself is 61% O 2p, 17% Yb 4f, 11% Te 5p, 9% Te 5s and 1% Yb 5d. States within 0.3 eV of the conduction-band bottom: 92% Yb 4f, 6% O 2p and 1% Te 5p. The lowest empty state itself is 94% Yb 4f and 5% O 2p. The analysis covers only Yb 5d, Yb 4f, Te 5s, Te 5p, S 3p and O 2p, so any other shell, such as the s of Yb, counts among the other orbitals, however large its part.", "The remaining notes are on the crystal's structure and ground state.", "The magnetic order is undecided, since the lowest states are too close to rank with confidence.", "The ground state's band edges weren't searched for again with spin–orbit coupling, so its gap with that may be too wide."]}, "run_times": {"this_property": ["Our DFT code, r²SCAN single point with density of states, with its SCF unconverged, 2 runs (42 atoms, 324-point k-mesh for the density of states, spin-polarised): 18 min (60 k-points) and 85 min (175 k-points) on 16 vCPUs (AMD EPYC).", "Our DFT code, r²SCAN single point with density of states, 2 runs (42 atoms, 324-point k-mesh for the density of states, spin-polarised): 29 min (60 k-points) and 81 min (175 k-points) on 32 vCPUs.", "Together these used 86 vCPU-hours."]}}